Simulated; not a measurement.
{"formula": "Ba2RuH6", "space_group": "Fm-3m", "property": "orbital make-up of the electronic states", "method": {"name": "r²SCAN, with Löwdin's projections of the states", "program": "our DFT code", "known_error": "In our tests on 61 crystals, our DFT code and VASP agreed within 0.05 eV on a centre and 1 point on a share nine times in ten, but another choice of orbitals often changes a share by 10 to 60% of itself, and typically moves a centre by 0.1 eV, or by 0.3 for an early metal's d and 0.7 for a metal's p."}, "notes": ["Our DFT code projects the states on free atoms' orbitals, made orthogonal by Löwdin's method, and our own script averages over energy, so counts and shares are approximate.", "A shell's centre is the mean energy of the middle 80% of its filled states, over all its element's atoms, and its marks are the means around their 10% and 90% points. Its count includes its share of the bonds, so a formally empty shell has one too.", "Energies are from the valence-band top, and states are counted down to −12 eV, or −17 for Ba 5p. A shell may have gaps between its marks, so its centre is a mean and needn't be a level. Weight in a distant band can pull a mark far out, and the centre too.", "The shares of the highest filled and the lowest empty state are means over any states that are degenerate with them. Those within 0.3 eV can differ, since a flatter band nearby can outweigh that state.", "The rest of the states lies in shells that aren't named, such as most elements' outer s, or in no orbital, as between the atoms. Most metals' empty p shells aren't projected on, so their neighbours' counts and shares take in part of that weight.", "The empty d shell of Ba is projected on for the shares, and not for the counts.", "The d shell of Ba is wide enough to take in part of the neighbours' states, so its weight in the filled states can be too high.", "These states are calculated without spin–orbit coupling, which would split Ba 5p.", "The remaining notes are on the crystal's structure and ground state.", "The gap in r²SCAN is typically 20 to 30% too narrow, by our tests."], "values": {"filled_shells": {"Ba 5p": {"electrons_per_atom": 6.0, "centre_eV": -12.43, "lower_mark_eV": -12.8, "upper_mark_eV": -11.7}, "Ru 4d": {"electrons_per_atom": 7.7, "centre_eV": -1.0, "lower_mark_eV": -4.0, "upper_mark_eV": -0.1}, "H 1s": {"electrons_per_atom": 1.3, "centre_eV": -2.86, "lower_mark_eV": -4.5, "upper_mark_eV": -1.8}}, "shares_within_0.3_eV_of_the_valence_band_top_percent": {"Ru 4d": 91, "Ba 5d": 5, "H 1s": 1, "the rest": 2}, "shares_within_0.3_eV_of_the_conduction_band_bottom_percent": {"Ba 5d": 57, "Ru 4d": 33, "H 1s": 6, "the rest": 5}, "shares_of_the_highest_filled_state_percent": {"Ru 4d": 96, "Ba 5d": 2, "the rest": 2}, "shares_of_the_lowest_empty_state_percent": {"Ba 5d": 44, "Ru 4d": 37, "H 1s": 11, "the rest": 8}}, "structure": {"cell": {"a": 8.031}, "sites": [["Ba", "8c", 0.25, 0.25, 0.25], ["Ru", "4a", 0, 0, 0], ["H", "24e", 0.2151, 0, 0]], "relaxed_in": "r²SCAN", "starting_structure": "a calculated one from the Materials Project"}, "ground_state": {"method": "r²SCAN", "program": "our DFT code", "energy_above_hull_meV_per_atom": 0, "magnetic_order": "none"}, "notes_on_the_results": {"notes": ["The highest energy at which Ba 5p holds most of the states is −12.00 eV, and the next band begins 6.25 eV above that."]}, "run_times": {"this_property": ["Our DFT code, r²SCAN single point with density of states, 2 runs (9 atoms, 6×6×6 k-mesh, 12×12×12 k-mesh for the density of states): 10 s each on 4 vCPUs (AMD EPYC).", "Of these, the runs added for the analysis of the shells (methods run: r²SCAN) used 40 vCPU-seconds.", "Of these, the runs added for the analysis of the band edges (methods run: r²SCAN) used 40 vCPU-seconds.", "A calculation may also rest on runs that weren't added for it."]}}